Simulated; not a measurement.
{"formula": "BaP2", "space_group": "P2_1/c", "property": "vacancy", "of": {"defect": "Ba vacancy", "site": ["Ba", "2a", 0, 0, 0], "charge": 0}, "method": {"name": "r²SCAN+rVV10 supercell, relaxed in a fixed cell", "program": "dft", "known_error": "In 25 pure metals the vacancy's energy was 0.3 eV from the measured one on average and up to 1.1 eV off, and five vacancies other than O's in compounds with a gap were 0.2 to 1.1 eV too low; no alloy or metallic compound was checked, and of magnetic compounds only two oxides, whose O vacancies were 0.3 and 0.9 eV too high."}, "notes": ["It is in a supercell of 72 atoms that repeats every 12.7 Å.", "In the compound the chemical potential of Ba is at most its element's, and wherever it is lower, the vacancy costs less by as much.", "This functional tends to spread holes that may really be localised, with a distortion and a deep level, and no starting structure was made to localise a single one.", "Only the neutral defect was calculated, though in a crystal with a gap a charged one may cost less.", "An element's sites are numbered in the order in which the structure lists them."], "caution": "Some of these results are doubtful; see the notes after them.", "values": {"formation_energy_with_its_atom_put_in_its_element_eV": 4.2, "the_same_with_no_atom_moved_eV": 4.41, "element_as": "bcc Ba (space group Im-3m)", "change_of_net_moment_muB": 0.0}, "structure": {"cell": {"a": 6.372, "b": 12.17, "c": 7.711, "beta": 126.73}, "sites": [["Ba", "2a", 0, 0, 0], ["Ba", "4e", 0.2731, 0.1611, 0.6666], ["P", "4e", 0.1764, 0.7054, 0.3473], ["P", "4e", 0.32, 0.6263, 0.9686], ["P", "4e", 0.4319, 0.6075, 0.3045]], "relaxed_in": "r²SCAN+rVV10", "starting_structure": "a calculated one from the Materials Project"}, "ground_state": {"method": "r²SCAN+rVV10", "program": "dft", "energy_above_hull_meV_per_atom": 0, "magnetic_order": "none"}, "notes_on_the_results": {"notes": ["Of the sites that DFT relaxed, the cheapest is Ba1.", "Relaxing moves the nearest atoms: 6 P by between 0.04 Å inwards and 0.09 Å outwards.", "The crystal's gap in r²SCAN+rVV10 is 0.72 eV, and the vacancy leaves 2.0 holes in the valence band or near it. Electrons or holes crowd the band of so small a cell, and an estimate of that, 0.12 eV, has been taken off the energy. Even so, the vacancy's energy can lie 0.5 eV from a lone one's.", "A learned potential (PET-OMat) gave DFT its first guesses, and found no other low minimum by pushing the atoms around this vacancy. Eight further starting structures for DFT had a new bond between two of the vacancy's anions. Those gave no clearly lower form. Also relaxed: Ba2 from its first guess, 0.03 eV higher (its largest move is P's 0.58 Å and its shortest new contact is Ba–P at 3.46 Å); Ba2 from a starting structure with bonded anions, 0.88 eV higher (its largest move is P's 1.21 Å and its shortest new contact is P–P at 2.28 Å); Ba2 from a starting structure with bonded anions, 1.36 eV higher (its largest move is P's 1.59 Å and its shortest new contact is P–P at 2.28 Å).", "The remaining notes are on the crystal's structure and ground state.", "At its size, the gap in r²SCAN+rVV10 is typically 20 to 40% too narrow, by our tests, and can be under half the real one."]}, "run_times": {"this_property": ["The learned potential PET-OMat, relaxations of a supercell with a vacancy (71 atoms, 2 defect positions): 54 s on 16 vCPUs (Intel Xeon).", "r²SCAN+rVV10 relaxation in a fixed cell, 12 runs (6 k-points): from 28 s (71 atoms, 6 steps) to 85 s (71 atoms, 12 steps) on 16 vCPUs (AMD EPYC), summing to 12 min.", "r²SCAN+rVV10 single point, 27 runs: from 11 s (18 atoms, 108 k-points) to 73 s (71 atoms, 3×3×3 k-mesh) on 16 vCPUs (AMD EPYC), summing to 19 min.", "r²SCAN+rVV10 single point (18 atoms, 24 k-points): 13 s on 4 vCPUs (AMD EPYC).", "Together these used 8.6 vCPU-hours.", "Its runs, timed or not, include those on the perfect crystal, but not any shared ones behind its element's energy."]}}